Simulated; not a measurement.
{"formula": "Ga5Al3", "space_group": "C2/m", "property": "orbital make-up of the electronic states", "method": {"name": "r²SCAN, with Löwdin's projections of the states", "program": "our DFT code", "known_error": "In our tests on 61 crystals, our DFT code and VASP agreed within 0.05 eV on a centre and 1 point on a share nine times in ten, but another choice of orbitals often changes a share by 10 to 60% of itself, and typically moves a centre by 0.1 eV, or by 0.3 for an early metal's d and 0.7 for a metal's p."}, "notes": ["Our DFT code projects the states on free atoms' orbitals, made orthogonal by Löwdin's method, and our own script averages over energy, so counts and shares are approximate.", "A shell's centre is the mean energy of the middle 80% of its filled states, over all its element's atoms, and its marks are the means around their 10% and 90% points. Its count includes its share of the bonds, so a formally empty shell has one too.", "Energies are from the Fermi level, and states are counted down to −17 eV. A shell may have gaps between its marks, so its centre is a mean and needn't be a level. Weight in a distant band can pull a mark far out, and the centre too.", "Densities of states are of both spins, and are converged to about 5%, except beside narrow peaks and in dips. Those at the Fermi level are averaged over about 0.1 eV, so beside a steep edge they take in its tail.", "The rest of the states lies in shells that aren't named, such as most elements' outer s, or in no orbital, as between the atoms."], "values": {"filled_shells": {"Ga 4s": {"electrons_per_atom": 1.2, "centre_eV": -5.47, "lower_mark_eV": -10.4, "upper_mark_eV": -1.0}, "Ga 4p": {"electrons_per_atom": 1.9, "centre_eV": -4.54, "lower_mark_eV": -9.5, "upper_mark_eV": -0.8}, "Al 3p": {"electrons_per_atom": 1.8, "centre_eV": -4.86, "lower_mark_eV": -9.9, "upper_mark_eV": -0.9}}, "states_at_the_fermi_level_per_eV_per_atom": 0.38, "mean_states_per_eV_per_atom_in_ranges_from_the_fermi_level": {"−1.5 to 0 eV": 0.35, "−0.3 to 0 eV": 0.37, "0 to 0.3 eV": 0.37, "0 to 1.5 eV": 0.38}, "shares_at_the_fermi_level_percent": {"Ga 4p": 40, "Al 3p": 23, "Ga 4s": 20, "the rest": 17}, "states_at_the_fermi_level_per_eV_per_atom_of_its_element": {"Ga 4s": 0.12, "Ga 4p": 0.25, "Al 3p": 0.23}}, "structure": {"cell": {"a": 8.904, "b": 4.14, "c": 8.241, "beta": 117.44}, "sites": [["Ga", "2a", 0, 0, 0], ["Ga", "4i", 0.2476, 0, 0.8706], ["Ga", "4i", 0.2522, 0, 0.3795], ["Al", "2c", 0, 0, 0.5], ["Al", "4i", 0.4984, 0, 0.2489]], "relaxed_in": "r²SCAN", "starting_structure": "a calculated one from the Alexandria database"}, "ground_state": {"method": "r²SCAN", "program": "our DFT code", "energy_above_hull_meV_per_atom": 112, "magnetic_order": "none"}, "notes_on_the_results": {"notes": ["Within 1.5 eV of the Fermi level the density of states, per eV and atom and averaged over about 0.1 eV, is highest (0.40) at the upper end of that range. Within 1.5 eV of the Fermi level it is lowest (0.33) at the lower end of that range.", "The remaining notes are on the crystal's structure and ground state.", "The crystal's relaxation began in space group P-1 with 8 atoms in the primitive cell, and ended within 0.03 Å of the higher symmetry of space group C2/m."]}, "run_times": {"this_property": ["Our DFT code, r²SCAN single point with density of states (8 atoms, 400 k-points, 2,430-point k-mesh for the density of states): 45 s on 16 vCPUs (AMD EPYC)."]}}